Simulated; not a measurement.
{"formula": "YCrFeSi2", "space_group": "I-4m2", "property": "plasma frequency and Fermi velocity", "method": {"name": "r²SCAN", "program": "The DFT code and BoltzTraP2 26.3.1", "known_error": "In our tests on 28 metals, its plasma frequencies missed the measured ones by 13% in the median and were mostly too high, most of all in the magnets Fe and FeSn, at 1.7 and 2.6 times the measured."}, "notes": ["BoltzTraP2 interpolated the bands from 140 irreducible k-points. The sums over the Fermi surface are at 300 K, without spin–orbit coupling. The plasma frequency is Drude's, unscreened. All electrons are taken to have one mean free path λ, which isn't calculated. Correlations that make electrons heavier are left out.", "These are the figures of the magnetic order that is given, and can change much with that order.", "The remaining notes are on the crystal's structure and ground state.", "r²SCAN puts the magnetic metals Cr, Fe and Co too low in energy beside many of their compounds, so one that has been made can seem unstable, most of all where that element is among its competing phases.", "r²SCAN can give a metal moments that are too large, or that the real one lacks, and can choose the wrong order."], "caution": "The crystal's structure or ground state is in some doubt; see the notes after the results.", "values": {"plasma_frequency_eV": 2.57, "rms_fermi_velocity_1e5_m_per_s": 3.25, "resistivity_times_mean_free_path_1e-16_ohm_m2": 24.9, "lowest_plasma_frequency_eV": 1.88, "highest_plasma_frequency_eV": 2.86, "resistivity_times_mean_free_path_along_best_axis_1e-16_ohm_m2": 20.2, "resistivity_times_mean_free_path_along_worst_axis_1e-16_ohm_m2": 47.1}, "structure": {"cell": {"a": 3.902, "c": 10.409}, "sites": [["Y", "2a", 0, 0, 0], ["Cr", "2c", 0, 0.5, 0.25], ["Fe", "2d", 0, 0.5, 0.75], ["Si", "4e", 0, 0, 0.3818]], "relaxed_in": "r²SCAN", "starting_structure": "a calculated one from the Alexandria database"}, "ground_state": {"method": "r²SCAN", "program": "dft", "energy_above_hull_meV_per_atom": 30, "magnetic_order": "antiferromagnetic"}, "notes_on_the_results": {"notes": ["The plasma frequency is 2.86 eV in the ab plane and 1.88 along c, with a root mean square of 2.57. On their own k-mesh, these sums have 0.38 states per eV and atom at the Fermi level.", "The resistivity times λ is 20.2 × 10⁻¹⁶ Ω m² in the ab plane and 47.1 along c, with a harmonic mean of 24.9.", "The remaining notes are on the crystal's structure and ground state.", "Another structure of this formula, one from our own calculations in space group P4/nmm, lies 10 meV per atom below the crystal."]}, "run_times": {"this_property": ["r²SCAN single point with band energies, 3 runs (10 atoms, 588 k-points, spin-polarised): from 24 s (bands at 56 k-points) to 49 s (bands at 320 k-points) on 16 vCPUs (AMD EPYC), summing to 1.9 min.", "BoltzTraP2, band interpolation and Boltzmann transport, 2 runs (10 atoms, 8 bands): 4 s (56 irreducible k-points) and 4 s (140 irreducible k-points) on 4 vCPUs (AMD EPYC).", "Together these used 32 vCPU-minutes."]}}